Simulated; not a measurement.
{"formula": "BaInGaF6", "space_group": "P3m1", "property": "relaxed structure and formation energy", "method": {"name": "r²SCAN", "program": "dft", "known_error": "On oxides and halides in our tests, it missed measured formation enthalpies by 0.07 eV per atom and volumes by 1% on average. Its competing phases and elements may have used any of our builds. Put on one zero, their energies agreed within 0.13 meV per atom in nine of ten, but about one magnetic run in fifty ended in another state."}, "notes": ["A learned potential took the relaxation's first steps, and DFT finished it. No distortion of lower symmetry was looked for, except any that an order of spins or orbitals brings, so the crystal may be unstable against one.", "The hull is built from a list of measured and predicted phases of these elements, in the same method. Most of those were relaxed by a learned potential and then loosely by DFT, which in a few left the potential's cell as it was.", "A label such as F1 counts that element's sites, in the structure's order.", "The formation energy is relative to bcc Ba, tetragonal In, α-Ga and F₂ molecules.", "Our list of phases has no other structure of this formula, so none was compared.", "The gap of a halide in r²SCAN is typically 25 to 35% too narrow, by our tests."], "values": {"formation_energy_eV_per_atom": -3.117, "energy_above_hull_meV_per_atom": 43, "cohesive_energy_eV_per_atom": 4.51, "band_gap_eV": 4.15, "gap_is_direct": false, "least_direct_gap_eV": 4.46, "density_g_per_cm3": 5.39, "volume_Å3_per_atom": 14.91, "magnetic_order": "none", "dimensions_of_bonding": 3, "is_polar": true, "nearest_neighbours_Å": {"Ga–F": 1.9, "In–F": 2.69, "Ba–F": 2.76}, "neighbours": {"Ba": "12 F (3 at 2.76, 6 at 2.91 and 3 at 3.03 Å) [BaF₁₂ anticuboctahedron]", "In": "12 F (3 at 2.69, 6 at 2.87 and 3 at 3.18 Å)", "Ga": "6 F at 1.90 Å [GaF₆ octahedron, angles 87 to 96°]", "F1": "1 Ga at 1.90 Å, 2 In at 2.69 and 3.18 Å and 2 Ba at 2.91 Å", "F2": "1 Ga at 1.90 Å, 2 Ba at 2.76 and 3.03 Å and 2 In at 2.87 Å"}, "shortest_distances_of_other_pairs_Å": {"In–Ga": 3.45, "Ba–Ga": 3.65, "Ba–In": 3.98}, "lowest_mixture_of_other_formulas": [{"formula": "BaGaF5", "space_group": "P2_12_12_1", "share_of_atoms": 0.778, "formation_energy_eV_per_atom": -3.528, "structure_is_from": "the Materials Project"}, {"formula": "InF2", "space_group": "C2/c", "share_of_atoms": 0.167, "formation_energy_eV_per_atom": -2.498, "structure_is_from": "Alexandria"}, {"formula": "In", "share_of_atoms": 0.056}], "energy_above_that_mixture_meV_per_atom": 43}, "structure": {"cell": {"a": 5.736, "c": 4.709}, "sites": [["Ba", "1a", 0, 0, 0], ["In", "1b", "1/3", "2/3", 0.4682], ["Ga", "1c", "2/3", "1/3", 0.6732], ["F", "3d", 0.5093, 0.4907, 0.9032], ["F", "3d", 0.8302, 0.1698, 0.4653]], "relaxed_in": "r²SCAN", "before_relaxation": {"source": "a calculated one from the Alexandria database", "space_group": "P3m1", "cell": {"a": 5.828, "c": 4.798}, "sites": [["Ba", "1a", 0, 0, 0], ["In", "1b", "1/3", "2/3", 0.4654], ["Ga", "1c", "2/3", "1/3", 0.6712], ["F", "3d", 0.5092, 0.4908, 0.9012], ["F", "3d", 0.8304, 0.1696, 0.4635]]}}, "notes_on_the_results": {"notes": ["Through its 12 F, Ba shares faces with 2 Ba, 6 In and 3 Ga, and corners with 6 Ba and 3 Ga. Through its 12 F, In shares faces with 6 Ba, 2 In and 3 Ga, and corners with 6 In and 3 Ga. Through its 6 F, Ga shares faces with 3 Ba and 3 In, and corners with 3 Ba and 3 In.", "No moments survive from a start with parallel spins.", "The band gap is indirect, from H to A. The least direct gap lies at M."]}, "run_times": {"relaxation_and_ground_state": ["The learned potential PET-MAD, first guess at the structure, which DFT may not use (9 atoms): 14 s on 4 vCPUs (AMD EPYC).", "r²SCAN single point, 2 runs (9 atoms): 8 s (384 k-points) and 11 s (80 k-points, spin-polarised) on 4 vCPUs (AMD EPYC).", "r²SCAN relaxation (9 atoms, 80 k-points, 6 steps): 13 s on 4 vCPUs (AMD EPYC).", "r²SCAN single point with band energies, 2 runs (9 atoms, 80 k-points): 12 s (bands at 88 k-points) and 12 s (bands at 53 k-points) on 4 vCPUs (AMD EPYC).", "Together these used 4.7 vCPU-minutes."]}}